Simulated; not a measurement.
{"material": "amorphous Si₆₆Al₃₄ oxynitride with 32% N", "family": "silicate, aluminate and oxynitride glasses", "design": {"Al": 34, "Mg": 0, "Sr": 0, "La": 0, "Y": 0, "Sc": 0, "Ta": 0, "Ti": 0, "nitrogen": 32}, "nominal_atomic_percent": {"Si": 25.61, "Al": 13.19, "O": 41.62, "N": 19.59}, "method": "A learned potential (a NEP fitted to r²SCAN) cooled 16 melts of about 401 atoms from 3956 K at 7 K/ps in LAMMPS. Anions were kept from pairing in the melts, and any percentage of N in the name is of the anions. The densities and neighbours are the potential's, at 300 K, over the 16 that stayed amorphous. The mean coordination counts the anions around a cation, which lie within 2.4 Å of Al and 2.1 Å of Si, or 0.1 Å more for nitrogen. The neighbours are counted in the same way. The rest are means over small cells, which the potential quenched faster. r²SCAN in the DFT code relaxed the atoms without spin, in a cell whose volume the potential had set, and HSE06 was run on the result. A gap lies between a cell's highest filled and lowest empty levels at Γ, so tail and defect states count. The formation energy is from the elements' crystals and O₂ and N₂ molecules, with no correction. The quench is many orders of magnitude faster than any real melt's, and the glass has no hydrogen or pores, so a deposited film may be denser or lighter. This composition may crystallise, unmix or lose nitrogen when it is really melted.", "check_against_measurements": {"summary": "This method's density was compared with 56 measurements on bulk silicate, aluminate and oxynitride glasses, of which 23 were new after the potential's last refit. It was 4% low on average and 11% low at worst, in the only glass with Ta, and a change between two glasses was off by 3.7% (root mean square). Only one glass had Ti, and every one with nitrogen also had Mg, Sr, Sc, Y or La. The number density is the same quantity over the known mean mass, so it has the same errors. No deposited film was compared, and nor was any gap, formation energy or coordination number.", "properties": {"density": {"bar": "met", "least_change_taken_as_resolved": "8%"}, "number density": {"bar": "met", "least_change_taken_as_resolved": "8%"}}}, "density_g_per_cm3": {"mean": 2.703, "standard_error": 0.011}, "atoms_per_nm3": {"mean": 80.773, "standard_error": 0.319}, "mean_coordination": {"mean": 4.086, "standard_error": 0.005}, "formation_energy_ev_per_atom": {"mean": -2.296, "standard_error": 0.012}, "r2scan_gap_ev": {"mean": 3.699, "standard_error": 0.113}, "hse06_gap_ev": {"mean": 4.647, "standard_error": 0.118}, "each_glass_density_g_per_cm3": [2.686, 2.639, 2.733, 2.615, 2.679, 2.728, 2.713, 2.764, 2.727, 2.722, 2.637, 2.737, 2.692, 2.696, 2.74, 2.74], "neighbours": {"Al": {"O": {"number": 2.943, "distance_angstrom": 1.836}, "N": {"number": 1.313, "distance_angstrom": 1.897}}, "Si": {"O": {"number": 2.286, "distance_angstrom": 1.644}, "N": {"number": 1.713, "distance_angstrom": 1.73}}}, "small_cells": {"asked": 6, "relaxed": 6, "with_hse06": 6, "whose_relaxation_ended_early": 0, "with_crystalline_order": 0}, "run_times": ["a learned potential's quench at 7 K/ps in LAMMPS, 4 melts to a run, 4 runs (400 to 402 atoms): 5,025 to 5,134 s each on 4 vCPUs (AMD EPYC).", "a learned potential's quench of 6 small cells in LAMMPS (80 atoms): 228 s on 4 vCPUs (AMD EPYC).", "r²SCAN relaxation, 6 runs (77 to 80 atoms): 15 to 81 s each on 16 vCPUs (AMD EPYC, Intel Xeon).", "r²SCAN single point, 6 runs (77 to 80 atoms): 7 to 23 s each on 16 vCPUs (AMD EPYC, Intel Xeon).", "HSE06 single point, 6 runs (77 to 80 atoms): 21 to 90 s each on 16 vCPUs (AMD EPYC, Intel Xeon)."]}